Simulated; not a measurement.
{"material": "PbZr₀.₇₅Hf₀.₂₅O₃/LaInO₃ on LaInO₃(001)", "family": "junctions of perovskite oxides", "design": {"substrate": "LaInO3", "face": "001", "first": "PbZr0.75Hf0.25O3", "second": "LaInO3"}, "junction": "PbZr₀.₇₅Hf₀.₂₅O₃/LaInO₃ on LaInO₃(001)", "structure": "perovskite", "substrate": "LaInO₃", "face": "(001)", "method": {"program": "dft", "version": "0.2.0 for most permittivities and relaxations of superlattices", "settings": "PAW at 520 eV. Each layer is relaxed in r²SCAN as a strained bulk crystal. Its band edges are those of a dielectric-dependent hybrid, which is PBE0 with its share of exact exchange set once to the inverse of the layer's electronic permittivity in r²SCAN. r²SCAN adds the shifts from a finer k-mesh and from spin–orbit coupling. The potentials at the atoms of an r²SCAN superlattice line up the two layers, whose middles are held while the interfaces relax, and the barriers are the mean of its two interfaces'."}, "check_against_measurements": {"summary": "The barrier for holes was compared with five measured junctions (Schafranek et al., 2011; Treske et al., 2015; Baniecki et al., 2017; Kim et al., 2019; Hoffmann et al., 2026), which are too few for a verdict. Two of the five are photoemission values that their authors think 0.3 and 0.4 eV too small, and two more junctions were left out since laboratories disagree. Its mean error was 0.58 eV in a value, more than the measured values' mean size of 0.34 eV, and 0.43 eV in a change between two junctions, which beats predicting no change (0.73 eV) only through one of the five. Two barriers calculated as 1.1 eV were measured as 0.16 and 0.30 eV, and one calculated as −0.54 eV as 0.15 eV. HSE06, which hadn't been chosen beforehand, did better on the same five, with 0.37 eV in a value and 0.16 eV in a change. The barrier for electrons did worse than predicting no change, with a mean error of 1.2 eV on six junctions, whose values were derived from valence offsets and gaps, or from tunnelling fits that their authors call underestimates (Kim et al., 2017 and 2019; Cho et al., 2021). Alloys and the gaps are unchecked.", "properties": {"barrier for holes": {"bar": "missed, with too few cases, an error in a change of 0.43 eV, against a bar of 0.35 and 0.73 for predicting no change, and an error in a value of 0.58 eV, against a bar of 0.17", "least_change_taken_as_resolved": "0.75 eV"}}, "failed": {"barrier for electrons": "an error in a change of 0.83 eV, against a bar of 0.13 and 0.27 for predicting no change"}}, "warnings": "An alloy is one small ordered cell, the interfaces are undoped, and the atoms don't vibrate. Whether a layer could be grown, or would relax its strain, separate or take another structure, is untested. Each bulk layer keeps a centre of inversion, so a ferroelectric is calculated unpolarised. The superlattice's free planes can polarise. In five junctions with a titanate, barring their moves in the plane changed the r²SCAN line-up by up to 0.05 eV. Relaxed in the DFT code's r²SCAN, eleven alloys' lattice constants lay from 0.1% below to 0.8% above the interpolated ones, so an alloy's strains can be out by that much. Two B cations in equal amounts are in rock-salt order, whose gap may be far from a random alloy's. The layers share an AO plane at one interface and a BO₂ plane at the other, and the barriers are the mean of the two. Those planes leave no charge even where the cations' valences differ, so any electron gas is left out.", "definitions": "The barrier for electrons is the second layer's conduction edge less the first's, and that for holes is the first's valence edge less the second's. Of the four methods, the last is the result, and the only one that the check against measurements speaks of. The substrate only sets the lattice in the plane. Strain is positive under tension, against a lattice that in an alloy is interpolated linearly between calculated ones.", "barriers_from_the_first_layer_into_the_second_eV": {"r²SCAN": {"electrons": 0.09, "holes": 0.268}, "HSE06": {"electrons": 0.118, "holes": 0.474}, "dielectric-dependent hybrid": {"electrons": 0.243, "holes": 0.702}, "that hybrid with spin–orbit coupling": {"electrons": 0.597, "holes": 0.69}}, "calculated_alignment": "straddling (type I)", "layers": [{"material": "PbZr₀.₇₅Hf₀.₂₅O₃", "is_an_ordered_model_of_an_alloy": true, "strains_along_the_cell_vectors_in_the_plane_percent": [0.02, 0.02], "principal_strains_in_the_plane_percent": [0.02, 0.02], "strain_along_the_growth_percent": -0.11, "mean_bonds_A": {"Zr–O": 2.106, "Hf–O": 2.092}, "mean_B_O_B_angles_degrees": {"in the plane": 157.9, "across the plane": 157.8}, "electronic_permittivity_r2scan": 5.89, "share_of_exact_exchange": 0.17, "orbitals_of_the_edges_r2scan": {"valence": {"O 2p": 0.765, "Pb 6s": 0.226}, "conduction": {"O 2s": 0.138, "O 2p": 0.06, "Zr 4s": 0.008, "Zr 5s": 0.009, "Zr 4d": 0.115, "Hf 5d": 0.026, "Pb 6p": 0.64}}, "gap_eV": {"r²SCAN": 3.126, "HSE06": 3.707, "dielectric-dependent hybrid": 3.834, "that hybrid with spin–orbit coupling": 3.492}, "structure_before_relaxing_A": {"symbols": ["O", "O", "O", "O", "O", "O", "O", "O", "O", "O", "O", "O", "Zr", "Zr", "Zr", "Hf", "Pb", "Pb", "Pb", "Pb"], "cell": [[5.839, 0.0, 0.0], [0.0, 5.839, 0.0], [0.0, 0.0, 8.255152]], "positions": [[1.313775, 1.605725, -0.206383], [4.233275, 1.313775, 0.206383], [1.605725, 4.525225, -0.206383], [4.525225, 4.233275, 0.206383], [0.291944, 0.0, 2.063788], [2.627556, 2.9195, 2.063788], [1.313775, 1.605725, 4.333959], [4.233275, 1.313775, 3.921193], [1.605725, 4.525225, 4.333959], [4.525225, 4.233275, 3.921193], [-0.291944, 0.0, 6.191364], [3.211444, 2.9195, 6.191364], [0.0, 0.0, 0.0], [2.9195, 2.9195, 0.0], [0.0, 0.0, 4.127576], [2.9195, 2.9195, 4.127576], [2.9195, 0.0, 2.063788], [0.0, 2.9195, 2.063788], [2.9195, 0.0, 6.191364], [0.0, 2.9195, 6.191364]]}, "structure_after_relaxing_A": {"symbols": ["O", "O", "O", "O", "O", "O", "O", "O", "O", "O", "O", "O", "Zr", "Zr", "Zr", "Hf", "Pb", "Pb", "Pb", "Pb"], "cell": [[5.839, 0.0, 0.0], [0.0, 5.839, 0.0], [0.001742, -0.004249, 8.247223]], "positions": [[1.258307, 1.657279, 7.942744], [4.177117, 1.259601, 0.304819], [1.663625, 4.575151, 7.942404], [4.582436, 4.177472, 0.304479], [0.405313, 0.04228, 2.062313], [2.520974, 2.963138, 2.070274], [1.29483, 1.633551, 4.429388], [4.200521, 1.291945, 3.819822], [1.640221, 4.542806, 4.427401], [4.545913, 4.201201, 3.817836], [5.43543, -0.046529, 6.18491], [3.319768, 2.871613, 6.176949], [0.0, 0.0, 0.0], [2.9195, 2.9195, -0.0], [0.000871, -0.002124, 4.123612], [2.920371, 2.917376, 4.123612], [2.959982, -0.073914, 2.069399], [-0.041791, 2.848694, 2.066757], [2.88076, 0.069666, 6.177824], [0.043534, 2.986057, 6.180466]]}}, {"material": "LaInO₃", "is_an_ordered_model_of_an_alloy": false, "strains_along_the_cell_vectors_in_the_plane_percent": [0.0, 0.0], "principal_strains_in_the_plane_percent": [-0.0, -0.0], "strain_along_the_growth_percent": -0.03, "mean_bonds_A": {"In–O": 2.169}, "mean_B_O_B_angles_degrees": {"in the plane": 145.2, "across the plane": 142.3}, "electronic_permittivity_r2scan": 4.48, "share_of_exact_exchange": 0.223, "orbitals_of_the_edges_r2scan": {"valence": {"O 2p": 0.937, "In 4d": 0.052, "La 4f": 0.008}, "conduction": {"O 2s": 0.246, "O 2p": 0.161, "In 5s": 0.34, "La 5s": 0.021, "La 6s": 0.221, "La 4f": 0.008}}, "gap_eV": {"r²SCAN": 3.483, "HSE06": 4.299, "dielectric-dependent hybrid": 4.78, "that hybrid with spin–orbit coupling": 4.78}, "structure_before_relaxing_A": {"symbols": ["O", "O", "O", "O", "O", "O", "O", "O", "O", "O", "O", "O", "In", "In", "In", "In", "La", "La", "La", "La"], "cell": [[5.839, 0.0, 0.0], [0.0, 5.839, 0.0], [0.0, 0.0, 8.257]], "positions": [[1.313775, 1.605725, -0.20644], [4.233275, 1.313775, 0.20644], [1.605725, 4.525225, -0.20644], [4.525225, 4.233275, 0.20644], [0.291929, 0.0, 2.06425], [2.627571, 2.9195, 2.06425], [1.313775, 1.605725, 4.33494], [4.233275, 1.313775, 3.92206], [1.605725, 4.525225, 4.33494], [4.525225, 4.233275, 3.92206], [-0.291929, 0.0, 6.19275], [3.211429, 2.9195, 6.19275], [0.0, 0.0, 0.0], [2.9195, 2.9195, 0.0], [0.0, 0.0, 4.1285], [2.9195, 2.9195, 4.1285], [2.9195, 0.0, 2.06425], [0.0, 2.9195, 2.06425], [2.9195, 0.0, 6.19275], [0.0, 2.9195, 6.19275]]}, "structure_after_relaxing_A": {"symbols": ["O", "O", "O", "O", "O", "O", "O", "O", "O", "O", "O", "O", "In", "In", "In", "In", "La", "La", "La", "La"], "cell": [[5.839, 0.0, 0.0], [0.0, 5.839, 0.0], [0.0, 0.0, 8.254455]], "positions": [[1.163292, 1.755191, 7.760958], [4.082792, 1.164309, 0.493497], [1.756208, 4.674691, 7.760958], [4.675708, 4.083809, 0.493497], [0.657483, 0.253598, 2.063614], [2.262017, 3.173098, 2.063614], [1.163292, 1.755191, 4.620725], [4.082792, 1.164309, 3.63373], [1.756208, 4.674691, 4.620725], [4.675708, 4.083809, 3.63373], [5.181517, -0.253598, 6.190842], [3.576983, 2.665902, 6.190842], [0.0, 0.0, 0.0], [2.9195, 2.9195, 0.0], [0.0, 0.0, 4.127228], [2.9195, 2.9195, 4.127228], [2.993059, -0.274889, 2.063614], [-0.073559, 2.644611, 2.063614], [2.845941, 0.274889, 6.190842], [0.073559, 3.194389, 6.190842]]}}], "superlattice": {"thicknesses_A": {"LaInO₃": 22.7, "PbZr₀.₇₅Hf₀.₂₅O₃": 26.8}, "atoms_held": [1, 3, 6, 8, 11, 14, 17, 20, 23, 26, 29, 31, 34, 36, 39, 42, 45, 48, 51, 53, 56, 59, 63, 66, 70, 73, 76, 79, 82, 85, 89, 92, 95, 98, 102, 105, 108, 111, 115, 118], "structure_before_relaxing_A": {"symbols": ["O", "O", "O", "O", "O", "O", "O", "O", "O", "O", "O", "O", "O", "O", "O", "O", "O", "O", "O", "O", "O", "O", "O", "O", "O", "O", "O", "O", "O", "O", "O", "O", "O", "In", "In", "In", "In", "In", "In", "In", "In", "In", "In", "In", "La", "La", "La", "La", "La", "La", "La", "La", "La", "La", "La", "O", "O", "O", "O", "O", "O", "O", "O", "O", "O", "O", "O", "O", "O", "O", "O", "O", "O", "O", "O", "O", "O", "O", "O", "O", "O", "O", "O", "O", "O", "O", "O", "O", "O", "O", "O", "O", "O", "O", "Zr", "Zr", "Zr", "Zr", "Zr", "Zr", "Zr", "Zr", "Zr", "Zr", "Hf", "Hf", "Hf", "Pb", "Pb", "Pb", "Pb", "Pb", "Pb", "Pb", "Pb", "Pb", "Pb", "Pb", "Pb", "Pb"], "cell": [[5.839, 0.0, 0.0], [0.0, 5.839, 0.0], [0.005662, -0.013809, 49.503226]], "positions": [[1.168953, 1.741382, 49.009729], [1.163292, 1.755191, 7.760958], [1.163292, 1.755191, 16.015413], [4.082792, 1.164309, 8.747952], [4.082792, 1.164309, 17.002407], [1.76187, 4.660882, 49.009729], [1.756208, 4.674691, 7.760958], [1.756208, 4.674691, 16.015413], [4.675708, 4.083809, 8.747952], [4.675708, 4.083809, 17.002407], [0.657483, 0.253598, 2.063614], [0.657483, 0.253598, 10.318069], [0.657483, 0.253598, 18.572524], [2.262017, 3.173098, 2.063614], [2.262017, 3.173098, 10.318069], [2.262017, 3.173098, 18.572524], [1.163292, 1.755191, 4.620725], [1.163292, 1.755191, 12.87518], [1.163292, 1.755191, 21.129635], [4.082792, 1.164309, 3.63373], [4.082792, 1.164309, 11.888185], [4.082792, 1.164309, 20.14264], [1.756208, 4.674691, 4.620725], [1.756208, 4.674691, 12.87518], [1.756208, 4.674691, 21.129635], [4.675708, 4.083809, 3.63373], [4.675708, 4.083809, 11.888185], [4.675708, 4.083809, 20.14264], [5.181517, 5.585402, 6.190842], [5.181517, 5.585402, 14.445297], [3.576983, 2.665902, 6.190842], [3.576983, 2.665902, 14.445297], [3.576983, 2.665902, 22.699752], [0.0, 0.0, -0.0], [5.839, 0.0, 8.254455], [5.839, 0.0, 16.50891], [2.9195, 2.9195, 8.254455], [2.9195, 2.9195, 16.50891], [5.839, 0.0, 4.127228], [5.839, 0.0, 12.381683], [5.839, 0.0, 20.636138], [2.9195, 2.9195, 4.127228], [2.9195, 2.9195, 12.381683], [2.9195, 2.9195, 20.636138], [2.993059, 5.564111, 2.063614], [2.993059, 5.564111, 10.318069], [2.993059, 5.564111, 18.572524], [5.765441, 2.644611, 2.063614], [5.765441, 2.644611, 10.318069], [5.765441, 2.644611, 18.572524], [2.845941, 0.274889, 6.190842], [2.845941, 0.274889, 14.445297], [0.073559, 3.194389, 6.190842], [0.073559, 3.194389, 14.445297], [0.073559, 3.194389, 22.699752], [1.257, 1.660466, 24.457078], [1.258742, 1.656217, 32.704301], [1.260484, 1.651968, 40.951524], [4.177552, 1.258539, 25.066376], [4.179294, 1.25429, 33.313599], [4.181036, 1.250041, 41.560822], [4.177117, 1.259601, 0.304819], [1.662318, 4.578338, 24.456738], [1.66406, 4.574089, 32.703961], [1.665802, 4.56984, 40.951184], [4.582871, 4.17641, 25.066036], [4.584613, 4.172161, 33.313259], [4.586355, 4.167912, 41.560482], [4.582436, 4.177472, 0.304479], [0.405748, 0.041218, 26.82387], [0.40749, 0.036969, 35.071093], [0.409232, 0.03272, 43.318316], [2.521409, 2.962076, 26.831831], [2.523151, 2.957827, 35.079054], [2.524893, 2.953578, 43.326277], [1.295265, 1.632489, 29.190945], [1.297007, 1.62824, 37.438168], [1.298749, 1.623991, 45.685391], [4.200956, 1.290883, 28.581379], [4.202698, 1.286634, 36.828602], [4.20444, 1.282385, 45.075825], [1.640656, 4.541744, 29.188958], [1.642398, 4.537495, 37.436181], [1.64414, 4.533246, 45.683404], [4.546348, 4.200139, 28.579393], [4.54809, 4.19589, 36.826616], [4.549832, 4.191641, 45.073839], [5.434123, 5.795658, 22.699244], [5.435865, 5.791409, 30.946467], [5.437607, 5.78716, 39.19369], [5.439349, 5.782911, 47.440913], [3.320203, 2.870551, 30.938506], [3.321945, 2.866302, 39.185729], [3.323687, 2.862053, 47.432952], [5.839435, -0.001062, 24.761557], [5.841177, -0.005311, 33.00878], [5.842919, -0.00956, 41.256003], [2.919935, 2.918438, 24.761557], [2.921677, 2.914189, 33.00878], [2.923419, 2.90994, 41.256003], [2.9195, 2.9195, -0.0], [5.840306, -0.003186, 28.885169], [5.842048, -0.007435, 37.132392], [5.84379, -0.011684, 45.379615], [2.920806, 2.916314, 28.885169], [2.922548, 2.912065, 37.132392], [2.92429, 2.907816, 45.379615], [2.960417, 5.764024, 26.830956], [2.962159, 5.759775, 35.078179], [2.963901, 5.755526, 43.325402], [5.797644, 2.847632, 26.828314], [5.799386, 2.843383, 35.075537], [5.801128, 2.839134, 43.32276], [2.879453, 0.072853, 22.692158], [2.881195, 0.068604, 30.939381], [2.882937, 0.064355, 39.186604], [2.884679, 0.060106, 47.433827], [0.043969, 2.984995, 30.942023], [0.045711, 2.980746, 39.189246], [0.047453, 2.976497, 47.436469]]}, "structure_after_relaxing_A": {"symbols": ["O", "O", "O", "O", "O", "O", "O", "O", "O", "O", "O", "O", "O", "O", "O", "O", "O", "O", "O", "O", "O", "O", "O", "O", "O", "O", "O", "O", "O", "O", "O", "O", "O", "In", "In", "In", "In", "In", "In", "In", "In", "In", "In", "In", "La", "La", "La", "La", "La", "La", "La", "La", "La", "La", "La", "O", "O", "O", "O", "O", "O", "O", "O", "O", "O", "O", "O", "O", "O", "O", "O", "O", "O", "O", "O", "O", "O", "O", "O", "O", "O", "O", "O", "O", "O", "O", "O", "O", "O", "O", "O", "O", "O", "O", "Zr", "Zr", "Zr", "Zr", "Zr", "Zr", "Zr", "Zr", "Zr", "Zr", "Hf", "Hf", "Hf", "Pb", "Pb", "Pb", "Pb", "Pb", "Pb", "Pb", "Pb", "Pb", "Pb", "Pb", "Pb", "Pb"], "cell": [[5.839, 0.0, 0.0], [0.0, 5.839, 0.0], [0.005662, -0.013809, 49.503226]], "positions": [[1.166449, 1.811302, 49.316532], [1.163292, 1.755191, 7.760958], [1.161592, 1.754307, 16.005976], [4.082792, 1.164309, 8.747952], [4.074247, 1.157254, 16.999245], [1.856232, 4.705098, 49.315207], [1.756208, 4.674691, 7.760958], [1.754838, 4.673827, 16.012272], [4.675708, 4.083809, 8.747952], [4.671414, 4.088253, 17.014912], [0.620469, 0.222431, 2.101609], [0.657483, 0.253598, 10.318069], [0.650214, 0.249304, 18.556126], [2.325049, 3.123347, 2.053855], [2.262017, 3.173098, 10.318069], [2.272454, 3.165707, 18.556377], [1.159278, 1.766868, 4.611311], [1.163292, 1.755191, 12.87518], [1.0527, 1.839946, 21.014048], [4.080424, 1.167111, 3.655193], [4.082792, 1.164309, 11.888185], [4.069947, 1.1609, 20.144672], [1.770427, 4.682942, 4.605939], [1.756208, 4.674691, 12.87518], [1.712907, 4.638079, 21.052878], [4.679135, 4.076854, 3.654898], [4.675708, 4.083809, 11.888185], [4.667538, 4.075089, 20.205381], [5.182457, 5.58429, 6.198451], [5.181517, 5.585402, 14.445297], [3.5794, 2.663163, 6.201509], [3.576983, 2.665902, 14.445297], [3.479025, 2.871075, 22.735717], [0.012509, -0.058926, 0.024947], [5.839, 0.0, 8.254455], [5.833873, 0.002927, 16.50319], [2.9195, 2.9195, 8.254455], [2.92143, 2.915436, 16.503871], [5.82973, -0.001941, 4.144687], [5.839, 0.0, 12.381683], [5.83928, 0.011836, 20.613592], [2.930661, 2.921834, 4.144358], [2.9195, 2.9195, 12.381683], [2.893381, 2.881416, 20.629159], [2.974516, 5.579065, 2.080985], [2.993059, 5.564111, 10.318069], [2.982793, 5.548984, 18.565326], [5.784259, 2.638457, 2.077081], [5.765441, 2.644611, 10.318069], [5.771056, 2.651745, 18.588028], [2.846606, 0.275455, 6.194733], [2.845941, 0.274889, 14.445297], [0.072642, 3.192614, 6.193925], [0.073559, 3.194389, 14.445297], [0.032415, 3.198249, 22.629136], [1.213619, 1.697015, 24.35083], [1.258742, 1.656217, 32.704301], [1.260831, 1.668606, 40.949838], [4.165565, 1.25919, 25.061858], [4.179294, 1.25429, 33.313599], [4.232427, 1.316817, 41.562129], [4.143291, 1.304808, 0.522976], [1.557279, 4.495104, 24.366497], [1.66406, 4.574089, 32.703961], [1.665008, 4.588989, 40.954319], [4.586119, 4.160361, 25.011759], [4.584613, 4.172161, 33.313259], [4.531197, 4.235317, 41.555704], [4.553271, 4.151288, 0.541417], [0.32368, -0.155485, 26.812434], [0.40749, 0.036969, 35.071093], [0.404941, 0.137784, 43.314607], [2.593211, 2.776209, 26.827709], [2.523151, 2.957827, 35.079054], [2.528846, 3.042287, 43.31888], [1.37876, 1.545539, 29.197295], [1.297007, 1.62824, 37.438168], [1.325236, 1.624648, 45.625038], [4.218406, 1.295437, 28.628953], [4.202698, 1.286634, 36.828602], [4.31839, 1.418184, 45.057257], [1.558434, 4.456415, 29.199978], [1.642398, 4.537495, 37.436181], [1.623881, 4.538515, 45.622473], [4.522876, 4.214886, 28.619094], [4.54809, 4.19589, 36.826616], [4.43365, 4.321414, 45.074092], [5.358233, 5.645098, 22.73381], [5.433498, 5.723004, 30.948053], [5.437607, 5.78716, 39.19369], [5.505458, 6.041052, 47.431103], [3.325376, 2.810723, 30.941139], [3.321945, 2.866302, 39.185729], [3.234368, 3.051063, 47.445095], [5.829926, 0.090786, 24.736748], [5.841177, -0.005311, 33.00878], [5.836088, -0.026208, 41.252389], [2.919442, 2.969512, 24.731517], [2.921677, 2.914189, 33.00878], [2.927087, 2.897828, 41.249325], [2.901555, 2.883954, 0.001384], [5.852777, 0.051882, 28.896119], [5.842048, -0.007435, 37.132392], [5.834525, -0.071251, 45.374608], [2.917292, 2.969339, 28.893418], [2.922548, 2.912065, 37.132392], [2.925253, 2.86522, 45.355531], [2.999257, 6.080612, 26.862608], [2.962159, 5.759775, 35.078179], [2.947783, 5.611905, 43.320764], [5.78257, 3.180276, 26.821148], [5.799386, 2.843383, 35.075537], [5.805579, 2.668249, 43.322258], [2.87111, 0.116885, 22.597364], [2.892, 0.172211, 30.941897], [2.882937, 0.064355, 39.186604], [2.873052, -0.238834, 47.411591], [0.036374, 3.095714, 30.942369], [0.045711, 2.980746, 39.189246], [0.044978, 2.613535, 47.408316]]}}, "run_times": ["r²SCAN relaxation of a strained layer in the DFT code, 4 runs (20 atoms): 38 to 165 s each on 16 vCPUs (AMD EPYC, Intel Xeon).", "r²SCAN bands and permittivity of a strained layer in the DFT code, 2 runs (20 atoms): 61 to 280 s each on 16 vCPUs (AMD EPYC, Intel Xeon).", "r²SCAN, HSE06, dielectric-dependent hybrid and spin–orbit levels of a strained layer in the DFT code, 2 runs (20 atoms): 256 to 403 s each on 16 vCPUs (AMD EPYC, Intel Xeon).", "r²SCAN relaxation of the superlattice (120 atoms): 502 s on 16 vCPUs (AMD EPYC)."]}